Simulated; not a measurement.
{"formula": "Ba6SnTe3I2", "space_group": "C2/m", "property": "Mössbauer parameters", "of": {"nucleus": "119Sn"}, "method": {"name": "r²SCAN+rVV10", "program": "dft", "known_error": "In our tests its isomer shifts missed 27 measured ones by 0.12 mm/s on average, and its splittings were typically a quarter off, and too large for tin(II)."}, "notes": ["The parameters are for atoms at rest. Velocities are for the γ ray of 23.87 keV. The splitting has the sign of eQVzz, for the excited level's tabulated quadrupole moment Q of −132 mb (Stone, IAEA, INDC(NDS)-0833, 2021).", "The isomer shift is against CaSnO₃ or SnO₂, from the density at the nucleus by a straight line that is fitted to the measured shifts of 27 sites. How well it ranks similar crystals hasn't been tested.", "Spin–orbit coupling is left out, which can move the gradients at and beside Sn, Te and I. In our tests it moved some heavy elements' by next to nothing, and Bi's in Bi₂Se₃ by over half."], "caution": "The crystal's structure or ground state is in some doubt; see the notes after the results.", "values": {"sites": {"Sn": {"isomer_shift_mm_per_s": 1.97, "quadrupole_splitting_mm_per_s": 0.23, "Vzz_1e21_V_per_m2": -2.75, "asymmetry": 0.24, "Vzz_axis": "at 50° to its shortest bond (to Ba)"}}}, "structure": {"cell": {"a": 8.685, "b": 14.979, "c": 8.633, "beta": 109.33}, "sites": [["Ba", "4i", 0.2269, 0, 0.7412], ["Ba", "8j", 0.2427, 0.1575, 0.2555], ["Sn", "2a", 0, 0, 0], ["Te", "2d", 0, 0.5, 0.5], ["Te", "4h", 0, 0.1744, 0.5], ["I", "4g", 0, 0.3349, 0]], "relaxed_in": "r²SCAN+rVV10", "starting_structure": "a calculated one from the Alexandria database"}, "ground_state": {"method": "r²SCAN+rVV10", "program": "dft", "energy_above_hull_meV_per_atom": 4, "magnetic_order": "none"}, "notes_on_the_results": {"notes": ["By Löwdin's projections, Sn's valence shell holds 1.40 s and 3.40 p electrons, of which the p orbital along the axis of Vzz holds 1.13 electrons, and the two across it 1.13 each on average. These counts move charge from anions to cations, so they compare only between sites with like neighbours, and to about 0.03 electron. In our tests an imbalance of under 0.2 electron followed the gradient poorly. In a few test crystals an s electron was worth about +3.6 mm/s of shift, and a p electron −0.4.", "The remaining notes are on the crystal's structure and ground state.", "In r²SCAN+rVV10, a gap as narrow as this crystal's is often half the real one, or less."]}, "run_times": {"this_property": ["r²SCAN+rVV10 single point with electric field gradients (12 atoms, 80 k-points): 14 s on 16 vCPUs (Intel Xeon).", "r²SCAN+rVV10 single point (12 atoms, 80 k-points): 21 s on 16 vCPUs (Intel Xeon).", "Together these used 9.3 vCPU-minutes."]}}